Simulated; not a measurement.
{"formula": "Dy5Mn2O12", "space_group": "C2/m", "property": "band gap", "method": {"name": "HSE06, without phonons or spin–orbit coupling", "program": "our DFT code", "known_error": "In our tests on 44 magnetic insulators of 3d metals, HSE06 missed the measured gap, mostly an edge of absorption, by 0.7 eV on average, and was usually too wide."}, "notes": ["The least direct gap is taken within one spin.", "Real 4f levels can lie within the gap, and absorb light below it.", "HSE06 can hold up moments and open a false gap in a compound that is really a metal, as many with one d electron or a mixed valence are.", "Coordinates of k are in the reciprocal axes of the conventional cell.", "The remaining notes are on the crystal's structure and ground state.", "Dy is calculated as trivalent, with its 4f electrons held in the core, so their moment and levels are left out. Its PAW file is pslibrary's, regenerated with an added f projector that was set by agreement with VASP.", "r²SCAN+U can choose the wrong magnetic order, or give one to a crystal that really has none."], "caution": "The crystal's structure or ground state is in some doubt; see the notes after the results.", "structure": {"cell": {"a": 12.229, "b": 5.695, "c": 7.172, "beta": 107.09}, "sites": [["Dy", "2a", 0, 0, 0], ["Dy", "4i", 0.3056, 0, 0.1435], ["Dy", "4i", 0.3078, 0, 0.665], ["Mn", "4h", 0, 0.2449, 0.5], ["O", "4i", -0.0002, 0, 0.3233], ["O", "4i", 0.5, 0, 0.3214], ["O", "8j", 0.1528, 0.2495, 0.0753], ["O", "8j", 0.16, 0.259, 0.5799]], "relaxed_in": "r²SCAN+U (U = 1.7 eV on Mn)", "starting_structure": "a guess, made by putting other elements into another crystal's structure, and relaxing or resizing it with learned potentials"}, "values": {"band_gap_eV": 0.16, "gap_type": "indirect, but nearly direct", "valence_top_at": "zone-boundary point k = (0, 0, 0.5)", "conduction_bottom_at": "zone-boundary point k = (1, 0, 0)", "least_direct_gap_eV": 0.17, "least_direct_gap_at": "zone-boundary point k = (1, 0, 0)", "sizes_of_the_largest_moments_within_atomic_spheres_μB": {"Mn": 2.6, "O": 0.27}}, "ground_state": {"method": "r²SCAN+U", "program": "our DFT code", "energy_above_hull_meV_per_atom": 6, "band_gap_eV": 0.0, "magnetic_order_without_4f_moments": "ferromagnetic"}, "notes_on_the_results": {"notes": ["Both edges belong to the majority spin.", "The remaining notes are on the crystal's structure and ground state.", "The crystal comes out as a metal with its U, which suits insulators: a U favours moments, and an order of charges or orbitals that would open a gap can be missed."]}, "run_times": {"this_property": ["Our DFT code, HSE06 single point with band energies, 3 runs (19 atoms, 75 k-points, spin-polarised): from 19 min (bands at 12 k-points) to 50 min (bands at 5 k-points) on 16 vCPUs (Intel Xeon), summing to 1.7 h.", "Our DFT code, PBEsol+U single point, 6 runs (19 atoms, 15 k-points, spin-polarised): 14 to 34 s each on 4 vCPUs (Intel Xeon), summing to 2.2 min.", "Our DFT code, PBEsol+U search for the lowest filling of the orbitals (19 atoms, 15 k-points, spin-polarised, light settings): 15 s on 4 vCPUs (Intel Xeon).", "Together these used 28 vCPU-hours."]}}